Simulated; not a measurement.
{"material": "amorphous AlN", "defect": "interstitial Na", "method": "These results are calculated by density functional theory, in the hybrid HSE06 unless a key names another functional. The film is modelled by 6 periodic cells, with no surface, which were chosen from 12 for a low energy and a wide gap. First the learned potential PET-MAD-S 1.6 quenched them from the melt at about 100 K/ps, with springs to keep hot anions from pairing. r²SCAN then aged each by keeping whichever of over 100 local disturbances lowered it, and r²SCAN+rVV10 relaxed it to zero stress. Plain r²SCAN then relaxed its atoms once more. Each site is a random hollow of a cell. The film only relaxes about the defect, and isn't melted or annealed with it, so an impurity that was there during growth may be bonded otherwise. The search can move the defect by a bond or more, and to another place at each charge. Our plane-wave PAW DFT code relaxed each charge at fixed volume and spin, first in r²SCAN (500 eV) from distorted starts and from the neighbouring charges' structures, and then in HSE06 (450 eV) from the best of those, at the k-point (¼, ¼, ¼), with Γ too for the band edges. Spin–orbit coupling and zero-point motion are left out. Charged cells have Kumagai and Oba's correction, and vertical levels that of Gake et al., both in our own code, with the film's dielectric constants from perturbation theory in r²SCAN, at Γ in one to three of its cells.", "known_error": "In our tests, mostly on vacancies, H and main-group guests in oxides and nitrides, a site's thermodynamic level in HSE06 moved by 0.05 eV in VASP at the same structures (root mean square), by 0.2 in a cell four times as large, and by 0.2 with 60% more starts, which moved a mean of six sites by 0.1. Most hardly moved, and a few by 1 eV or more. Those starts moved HSE06's vertical levels by 0.4 eV, and formation energies in both HSE06 and r²SCAN by 0.2, apart from two sites in Si₃N₄. Where we compared them, HSE06's gaps of such cells lay from about 1.5 eV under measured ones (SiO₂ and AlN) to about 1 over (Nb₂O₅), so whether a level near an edge is in a real film's gap isn't settled.", "check_against_measurements": "We found no measured level of an identified defect in an amorphous nitride. In HSE06, eleven vertical levels in amorphous oxides were 0.9 eV from measured absorption, photoemission and detrapping energies (root mean square), which misses our bar of 0.6, though an absorption also has the attraction that these leave out. The error in a change was 1.2 eV, against 2.1 for predicting none. HSE06's thermodynamic levels in two silicate glasses failed against redox potentials in melts: under 80% of pairs were in order, and changes were worse than predicting none. A melt compensates each charge and these cells don't, and the errors follow the defect's charge, by about 1 eV for each unit.", "definitions": "A level is the Fermi level at which two relaxed charges are equal in energy, whatever barrier lies between them. A vertical level keeps the atoms of its first charge, and has no attraction between electron and hole. Each method's edges are its own highest filled and lowest empty levels of the same cell with nothing added. They can be tail states, and they and the film's own traps can lie on the miscoordinated atoms that a fast quench leaves. U is the level at which a charge gains an electron less that at which it loses one. It is given only at sites where every carrier is on or beside the defect, and the spin on the Na changes in both steps with no bond between anions made or broken, so its mean needn't be the difference of the mean levels. A carrier counts as spread if under about half of it lies in a sphere of 15 atoms' volume. So small a cell can't hold a shallow, hydrogen-like state. A state with no unpaired electron is spin-restricted. Each method has its own state of each charge, which is the lowest that it found, except that one with a spread carrier has to be 0.7 eV lower to count, and one with a carrier trapped elsewhere 0.5 eV. Charges that weren't tried can be lower, as the film itself can trap further carriers. A bond is any contact within 0.45 Å of the covalent radii's sum that no third atom bridges at over 80°. Formation energies have the Fermi level at the method's own valence edge, and exchange atoms with bcc Na. They leave out what the glass itself gained, where undoing the defect shows a gain. If the Na held all the change, its formal valence would be the charge. An atom's spin or share is that in its Voronoi cell.", "charges_tried": ["+1", "0"], "site": "5 of 6", "place_angstrom": [0.16, 1.52, 8.7], "the_host_cells_atoms_by_number_of_bonds_in_r2scan": {"Al": {"3": 2, "4": 50, "5": 2}, "N": {"3": 3, "4": 48, "5": 3}}, "structure_before_relaxing_made_from_the_r2scan_host": {"lattice_angstrom": [[10.479, -0.015, 0.032], [-0.015, 10.631, 0.062], [0.032, 0.062, 10.522]], "positions_angstrom": {"Al1": [3.15, 1.69, 5.89], "Al2": [1.75, 6.84, 5.74], "Al3": [10.29, 4.78, 3.6], "Al4": [6.52, 10.63, 10.24], "Al5": [8.08, 7.09, 2.48], "Al6": [2.25, 2.77, 8.8], "Al7": [0.48, 4.71, 6.62], "Al8": [5.97, 8.87, 3.47], "Al9": [9.98, 8.97, 7.02], "Al10": [8.47, 1.55, 9.95], "Al11": [3.83, 9.45, 5.52], "Al12": [2.97, 8.74, 2.9], "Al13": [4.85, 1.46, 7.86], "Al14": [4.55, 6.6, 1.9], "Al15": [8.0, 0.51, 7.07], "Al16": [7.97, 5.59, 5.41], "Al17": [8.32, 9.63, 1.28], "Al18": [0.63, 9.84, 2.33], "Al19": [9.01, 6.24, 8.34], "Al20": [2.17, 10.35, 8.19], "Al21": [5.87, 0.84, 5.16], "Al22": [10.29, 8.22, 10.36], "Al23": [2.81, 4.69, 3.76], "Al24": [1.4, 5.69, 9.27], "Al25": [7.61, 2.98, 6.95], "Al26": [4.69, 9.55, 8.3], "Al27": [9.5, 5.53, 0.59], "Al28": [3.67, 4.59, 6.86], "Al29": [9.61, 3.19, 1.52], "Al30": [6.46, 1.45, 2.33], "Al31": [1.29, 6.65, 1.68], "Al32": [5.45, 3.51, 4.5], "Al33": [6.77, 8.62, 6.18], "Al34": [7.8, 8.93, 8.92], "Al35": [0.27, 1.67, 6.6], "Al36": [8.44, 10.18, 4.32], "Al37": [1.11, 10.14, 5.19], "Al38": [10.3, 7.6, 4.13], "Al39": [8.29, 2.49, 4.54], "Al40": [2.15, 4.25, 1.29], "Al41": [4.29, 5.2, 9.83], "Al42": [3.2, 1.28, 3.08], "Al43": [3.3, 7.14, 7.7], "Al44": [6.4, 7.1, 0.09], "Al45": [0.46, 1.57, 3.57], "Al46": [6.67, 4.56, 1.71], "Al47": [0.76, 0.87, 0.32], "Al48": [4.6, 3.0, 1.59], "Al49": [9.87, 3.48, 9.01], "Al50": [4.78, 6.69, 4.98], "Al51": [6.12, 6.61, 7.74], "Al52": [3.08, 8.1, 10.41], "Al53": [7.17, 4.3, 9.81], "Al54": [3.65, 0.27, 0.32], "N55": [0.52, 8.19, 5.66], "N56": [8.35, 9.56, 6.15], "N57": [5.46, 4.02, 0.19], "N58": [6.38, 1.46, 6.85], "N59": [1.44, 0.96, 2.08], "N60": [7.03, 8.83, 0.12], "N61": [2.55, 4.32, 9.96], "N62": [4.51, 6.86, 0.05], "N63": [4.45, 1.88, 4.63], "N64": [1.21, 5.18, 4.79], "N65": [0.7, 3.12, 7.72], "N66": [4.61, 1.12, 1.71], "N67": [10.1, 2.3, 10.51], "N68": [3.46, 7.63, 5.92], "N69": [1.12, 8.05, 2.85], "N70": [10.17, 9.85, 0.72], "N71": [7.52, 0.82, 0.94], "N72": [9.23, 7.23, 1.07], "N73": [8.23, 4.23, 0.87], "N74": [10.2, 10.42, 3.93], "N75": [2.76, 10.07, 4.18], "N76": [8.03, 3.07, 8.78], "N77": [2.99, 3.21, 2.56], "N78": [7.16, 3.85, 5.32], "N79": [7.3, 1.01, 3.95], "N80": [6.04, 3.28, 2.76], "N81": [4.96, 0.36, 9.4], "N82": [1.91, 5.82, 7.39], "N83": [6.17, 8.52, 7.93], "N84": [3.09, 8.7, 8.66], "N85": [1.46, 1.66, 5.15], "N86": [6.47, 6.35, 1.88], "N87": [8.98, 1.88, 6.21], "N88": [9.02, 6.21, 3.88], "N89": [6.53, 6.78, 5.82], "N90": [3.71, 0.08, 6.93], "N91": [3.1, 9.31, 1.16], "N92": [3.58, 2.82, 7.44], "N93": [2.9, 5.79, 2.19], "N94": [2.22, 0.99, 9.6], "N95": [9.24, 5.37, 6.74], "N96": [5.63, 9.62, 5.1], "N97": [1.43, 7.2, 10.4], "N98": [7.24, 6.08, 9.14], "N99": [9.44, 8.08, 8.59], "N100": [7.76, 8.91, 3.01], "N101": [4.2, 4.88, 5.02], "N102": [8.02, 0.14, 8.86], "N103": [0.66, 10.47, 7.12], "N104": [4.56, 7.74, 3.34], "N105": [0.38, 4.84, 1.72], "N106": [4.53, 5.74, 8.02], "N107": [10.12, 5.24, 9.42], "N108": [9.69, 2.97, 3.39], "Na109": [0.16, 1.52, 8.7]}}, "gap_in_hse06_ev": 3.39, "gap_in_r2scan_ev": 2.66, "levels": [{"charges": "+1/0", "above_valence_edge_in_hse06_ev": 2.75, "below_conduction_edge_in_hse06_ev": 0.64, "above_valence_edge_in_r2scan_ev": 2.11, "notes_on_hse06": ["Here a carrier lies mainly on the film's atoms beyond the defect's first neighbours at charge 0, in a trap that the film has anyway or that the defect made."]}], "states_in_hse06": [{"charge": "+1", "unpaired_electrons": 0, "lowest_of_the_charges_tried_at_fermi_levels": "below 2.75 eV", "formation_energy_in_r2scan_ev": -0.75, "correction_included_in_hse06_ev": 0.32, "bonds_of_the_added_Na": "N at 2.20, N at 2.21, N at 2.30, N at 2.64, N at 2.70, N at 2.71 Å", "unpaired_electrons_tried_in_either_method": [0], "starts": {"HSE06": 2, "r²SCAN": 8}, "largest_force_ev_per_angstrom": 0.007, "relaxed_positions_of_atoms_that_moved_over_0.15_angstrom": {"Al10": [8.32, 1.67, 10.0], "Na109": [-0.29, 0.03, 8.97]}}, {"charge": "0", "unpaired_electrons": 1, "carriers": "some trapped elsewhere in the film", "lowest_of_the_charges_tried_at_fermi_levels": "above 2.75 eV", "formation_energy_in_r2scan_ev": 1.36, "bonds_of_the_added_Na": "N at 2.20, N at 2.21, N at 2.30, N at 2.64, N at 2.70, N at 2.71 Å", "atoms_with_most_spin": [{"atom": "Al8", "spin": 0.46, "from_the_added_atom_angstrom": 6.5, "bonds": "N at 1.89, N at 1.89, N at 1.95 Å"}, {"atom": "Al30", "spin": 0.1, "from_the_added_atom_angstrom": 5.6, "bonds": "N at 1.87, N at 1.91, N at 1.97, N at 1.97 Å"}], "unpaired_electrons_tried_in_either_method": [1], "starts": {"HSE06": 2, "r²SCAN": 14}, "largest_force_ev_per_angstrom": 0.034, "relaxed_positions_of_atoms_that_moved_over_0.15_angstrom": {"Al8": [5.93, 9.09, 3.32], "Al10": [8.3, 1.67, 10.0], "Al30": [6.35, 1.33, 2.37], "Na109": [-0.3, 0.02, 8.97]}}]}